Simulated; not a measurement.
{"formula": "Sc2Mg5In", "space_group": "Amm2", "property": "Bader charges", "method": {"name": "r²SCAN, with Bader's analysis of the density", "program": "our DFT code", "known_error": "In our tests on over 100 crystals, our DFT code's and VASP's mean charges of an element differed by 0.01 e in the median, and by about 0.3 e at most, in perchlorates, where our DFT code's match a calculation with all the electrons."}, "notes": ["A Bader charge is not an oxidation state: in a salt it's usually smaller, and in an alloy it also counts how the atoms share the space.", "Our own script averages the atoms' charges, and gives any maximum of the density on a bond between two like atoms of a non-metal or metalloid to those atoms.", "Electrons between the atoms, as in an electride, count as an atom's unless the density has a maximum there."], "caution": "Some of these results are doubtful; see the notes after them.", "values": {"mean_charges_e": {"Sc": null, "Mg": null, "In": -2.81}, "mean_basin_volumes_Å3": {"Sc": 16.8, "Mg": 15.9, "In": 47.5}, "electrons_outside_the_atoms_per_formula_unit": null}, "structure": {"cell": {"a": 5.04, "b": 6.276, "c": 11.298}, "sites": [["Sc", "2a", 0, 0, 0], ["Sc", "2b", 0.5, 0, 0.3488], ["Mg", "2a", 0, 0, 0.5087], ["Mg", "4d", 0, 0.2455, 0.253], ["Mg", "4e", 0.5, 0.2497, 0.5967], ["In", "2b", 0.5, 0, 0.847]], "relaxed_in": "r²SCAN", "starting_structure": "a calculated one from the Open Quantum Materials Database"}, "ground_state": {"method": "r²SCAN", "program": "our DFT code", "energy_above_hull_meV_per_atom": 24, "magnetic_order": "none"}, "notes_on_the_results": {"notes": ["The density has maxima away from the nuclei, whose 1.93 electrons per formula unit belong to no atom.", "Some are so faint that a small change of the density could remove them. Sc has +1.05 e with them and about +0.69 without and Mg has +0.53 e with them and about +0.29 without, so these charges are not settled.", "The basins leave out 10% of the cell, where the density is under 0.001 electrons per bohr³ or belongs to no atom."]}, "run_times": {"this_property": ["Our DFT code, r²SCAN single point with Bader charges (8 atoms, 504 k-points): 61 s on 4 vCPUs (AMD EPYC)."]}}